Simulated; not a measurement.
{"formula": "LaNiPN", "space_group": "P4/nmm", "property": "optical response and colour of a metal", "method": {"name": "r²SCAN", "program": "dft", "known_error": "In our tests on 21 metals, its reflectance near 633 nm missed the measured one by 4 percentage points in the median, but by 19 to 28 in copper, TiN and AuAl₂, and in an earlier test by 38 in VN."}, "notes": ["The spectrum is that of independent particles, without local fields or spin–orbit coupling. The free electrons' damping isn't calculated, but taken as 0.1 eV. The transitions between bands are smeared by 0.1 eV, and their lifetimes, which would smooth peaks and dips, are left out.", "A reflectance is a flat surface's at normal incidence, and the colour is that of its mirror reflection in daylight. They and ε are means over polarisations. The film is free-standing and has that mean ε, and the sunlight is AM1.5G. The sphere is far smaller than the wavelength, and a value for a range is a mean over photon energy. The dip is the lowest clear local minimum from 390 to 750 nm, and its place is only rough.", "r²SCAN misplaces the f levels of La, so the transitions from or to them are unreliable.", "The lowest plasmon is taken as the first energy at which ε₁ rises through zero with an ε₂ under 2, or under 5 if that zero is sharp. The strongest peak of energy loss can lie far higher. Over 8 eV ε₁ often grazes zero, so the plasmon can be many eV wide, and another zero could have counted. Its energy hasn't been tested against measurement."], "values": {"unscreened_plasma_energy_of_free_electrons_eV": 3.53, "least_unscreened_plasma_energy_over_polarisations_eV": 2.52, "polarisation_of_plasmon_and_onset": "across c", "lowest_plasmon_eV": 15.28, "interband_onset_eV": null, "reflectance_percent": {"450 nm": 33, "550 nm": 29, "633 nm": 25, "650 nm": 25}, "permittivity_at_633_nm": {"ε1": 6.6, "ε2": 5.1}, "dip_in_reflectance": {"wavelength_nm": 640, "reflectance_percent": 25}, "interband_ε2": {"0.5 eV": 9.9, "0.75 eV": 16, "1 eV": 7.6, "1.25 eV": 4.2, "1.5 eV": 7.6, "2 eV": 5.0, "3 eV": 9.2, "5 eV": 6.6}, "colour_CIELAB": {"L*": 60, "a*": -2, "b*": -6, "C*": 7}, "sunlight_absorbed_by_an_opaque_piece_percent": 61, "daylight_through_a_10_nm_film_percent": 52, "width_of_hyperbolic_range_eV": 0.2, "absorption_of_a_small_sphere_in_water_um2_per_um3": {"400 to 700 nm": 11, "700 to 1350 nm": 11}, "mean_interband_ε2_from_800_to_2500_nm": 9.1}, "structure": {"origin_choice": 2, "cell": {"a": 3.818, "c": 8.053}, "sites": [["La", "2c", 0.25, 0.25, 0.3298], ["Ni", "2a", 0.75, 0.25, 0], ["P", "2c", 0.25, 0.25, 0.8542], ["N", "2c", 0.25, 0.25, 0.6406]], "relaxed_in": "r²SCAN", "starting_structure": "a calculated one from the Alexandria database"}, "ground_state": {"method": "r²SCAN", "program": "dft", "energy_above_hull_meV_per_atom": 0, "magnetic_order": "none"}, "notes_on_the_results": {"notes": ["The free electrons' plasma energy is 3.53 eV (3.9 across c and 2.5 along c). The plasmon is given for light polarised across c, where the crystal conducts best. That polarisation's ε₁ first rises through zero at 1.31 eV, but with an ε₂ of 5.0 that is too damped to count as a plasmon. The lowest zero that is sharp, or has little loss, is the plasmon at 15.28 eV.", "Up to 8 eV, the mean ε₂ of the transitions between bands has local peaks of 17 at 0.8 eV, 8.2 at 1.6 eV, 11 at 3.2 eV and 8.3 at 6.2 eV. For light polarised across c, the ε₂ of the transitions between bands is already over 1 at 0.3 eV, the lowest energy that is looked at, so no onset is given. A clear window, in which it stays under 1 just above the plasmon, is looked for only where the plasmon lies under 5 eV.", "At 633 nm, by axis, ε is 3.3 + 3.9i across c and 13 + 7.5i along c. Depending on the polarisation, it reflects 20% across c and 37% along c, a contrast of 17 points.", "Between 0.5 and 5 eV, a small sphere of it in water absorbs with its most prominent peak at 1.24 eV, where its cross-section for each volume is 19 μm² per μm³ and ε is −2.9 + 5.0i for the polarisation that absorbs most. By 5 eV that cross-section has risen further, to 40. The sphere's plasmon needs ε₁ near −3.5 and a small ε₂.", "From 0.97 eV to 1.17 eV the crystal is hyperbolic: ε₁ is negative for one polarisation and positive for another, and in both larger in size than ε₂. The loss matters least at 1.10 eV, where ε is −8.8 + 7.0i across c and 7.1 + 5.6i along c. Its lower end is set by the positive ε₁, and just beyond it ε is 5.5 + 5.6i along c. Its upper end is set by the negative ε₁, and just beyond it ε is −5.3 + 5.6i across c."]}, "run_times": {"this_property": ["r²SCAN single point with independent-particle optics (8 atoms, 486 k-points, 71 empty bands): 8.5 min on 4 vCPUs (AMD EPYC)."]}}